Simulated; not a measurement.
{"formula": "Ca2CuP", "space_group": "Amm2", "property": "band gap", "method": {"name": "HSE06, without phonons or spin–orbit coupling", "program": "dft", "known_error": "In our tests HSE06 closed several narrow gaps, of up to 0.3 eV, and an optical one of 0.75 eV. A zero can also be false where the real crystal has a lower symmetry."}, "structure": {"cell": {"a": 4.065, "b": 4.074, "c": 10.774}, "sites": [["Ca", "2a", 0, 0, 0], ["Ca", "2b", 0.5, 0, 0.281], ["Cu", "2a", 0, 0, 0.6976], ["P", "2b", 0.5, 0, 0.5718]], "relaxed_in": "r²SCAN", "starting_structure": "a calculated one from the Alexandria database"}, "values": {"band_gap_eV": 0.0}, "ground_state": {"method": "r²SCAN", "program": "dft", "energy_above_hull_meV_per_atom": 114, "band_gap_eV": 0.0, "magnetic_order": "none"}, "run_times": {"this_property": ["HSE06 single point with band energies (4 atoms, 192 k-points, bands at 3 k-points): 13 s on 16 vCPUs (AMD EPYC)."]}}